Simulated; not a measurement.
{"formula": "BaSn5Te7", "space_group": "Cmcm", "property": "electric field gradients and quadrupole couplings", "method": {"name": "r²SCAN+rVV10", "program": "dft", "known_error": "In our tests on 74 crystals, 83 quadrupole couplings of various elements lay typically 10% from the measured ones, and within 25% four times in five, though small ones can be far off."}, "notes": ["The gradients are for atoms at rest. Vzz is the tensor's principal value of largest size. A coupling is the size of eQVzz/h, for the isotope's tabulated quadrupole moment Q (Stone, IAEA, INDC(NDS)-0833, 2021). A site's number counts its element's sites in the structure's order.", "Spin–orbit coupling is left out, which can move the gradients at and beside Sn and Te. In our tests it moved some heavy elements' by next to nothing, and Bi's in Bi₂Se₃ by over half."], "structure": {"cell": {"a": 4.479, "b": 14.471, "c": 26.657}, "sites": [["Ba", "4c", 0, 0.202, 0.25], ["Sn", "4a", 0, 0, 0], ["Sn", "8f", 0, 0.2753, 0.5718], ["Sn", "8f", 0, 0.4555, 0.1463], ["Te", "4c", 0, 0.5239, 0.25], ["Te", "8f", 0, 0.0993, 0.108], ["Te", "8f", 0, 0.1798, 0.6702], ["Te", "8f", 0, 0.3651, 0.0364]], "relaxed_in": "r²SCAN+rVV10", "starting_structure": "a calculated one from the Alexandria database"}, "values": {"sites": {"Ba": {"Vzz_1e21_V_per_m2": 6.61, "asymmetry": 0.22, "Vzz_axis": "along c", "isotope": "137Ba", "quadrupole_coupling_size_MHz": 37.7, "highest_NQR_line_MHz": 19.0}, "Sn1": {"Vzz_1e21_V_per_m2": 2.91, "asymmetry": 0.38}, "Sn2": {"Vzz_1e21_V_per_m2": -3.43, "asymmetry": 0.15}, "Sn3": {"Vzz_1e21_V_per_m2": -5.43, "asymmetry": 0.11}, "Te1": {"Vzz_1e21_V_per_m2": 41.6, "asymmetry": 0.54}, "Te2": {"Vzz_1e21_V_per_m2": -17.6, "asymmetry": 0.47}, "Te3": {"Vzz_1e21_V_per_m2": -6.59, "asymmetry": 0.56}, "Te4": {"Vzz_1e21_V_per_m2": 7.51, "asymmetry": 0.76}}}, "ground_state": {"method": "r²SCAN+rVV10", "program": "dft", "energy_above_hull_meV_per_atom": 26, "magnetic_order": "none"}, "notes_on_the_results": {"notes": ["At Sn1, Sn2, Sn3, Te1, Te2, Te3 and Te4, a coarser mesh of k-points may change the gradient by up to a quarter, or by 0.04 × 10²¹ V/m² where it is small."]}, "run_times": {"this_property": ["r²SCAN+rVV10 single point with electric field gradients, 2 runs (26 atoms): 86 s (80 k-points) and 1.7 min (160 k-points) on 16 vCPUs (Intel Xeon)."]}}